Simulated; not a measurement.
{"material": "TiGa₃ on SiGe(110)", "family": "metallic compounds on silicon and germanium", "design": {"semiconductor": "SiGe", "face": "(110)", "contact": "TiGa3"}, "name": "TiGa₃ on SiGe(110)", "semiconductor": "SiGe", "semiconductor_face": "(110)", "contact": "TiGa3", "contact_structure": "relaxed from COD 1533859", "contact_space_group": "I4/mmm", "spin": "none, so any magnetic order is left out", "terminating_element": null, "segregated_element": null, "method": "Periodic cells of alternating semiconductor and contact, each with two interfaces and its own orientation of the contact, which takes the strain. The learned potential PET-MAD chose each cell's endings and arrangement. Our DFT code then relaxed all but the semiconductor's middle in r²SCAN (PAW, 480 eV). A barrier joins r²SCAN's Fermi level to the bulk's HSE06 band edges through the electrostatic potential in that middle, with spin–orbit coupling in the valence edge. It and the interface energy are means of the cell's two interfaces. The interface energy is against the bulk semiconductor and the strained contact, whose strain energy is the learned potential's, at the chemical potentials given, which are in the middle of any range that is left free, and against the pure element for any added atoms. That with no reservoir has each cell at the potentials that favour it least, of those that the two crystals allow. A relaxation has settled once its forces are under 0.12 eV/Å and the next step promises under 0.03 eV, or once they are under 0.35 eV/Å and two steps have gained under 0.03 eV.", "check_against_measurements": {"summary": "This method failed its comparison with measurements on such contacts. Against published barriers of 12 compound contacts on Si and Ge, half of them sputtered nitrides and most with one reading, it was 0.30 eV off (root mean square). The difference between two contacts was 0.36 eV off, which is worse than the 0.26 eV of predicting none, and had the right sign in only 7 of 18 pairs that differ by 0.2 eV or more. Three of the nitrides, including the worst miss, had an amorphous layer at the interface, which the calculation lacks, but it fails without them too. SiGe and interface energies are unchecked. So these values are this method's, and aren't known to be a real contact's.", "properties": {}}, "notes": ["every interface is clean and at 0 K; the search lets the outer 3 to 4 Å of each crystal mix, which for a reactive metal can take up most or all of the contact, as that may be only 11 Å thick", "the search is short and can miss the lowest arrangement, and the barriers have no image lowering or band bending", "the k-mesh is shifted to leave out the zone's centre, so states at a band's very edge aren't sampled; a negative barrier means that the Fermi level lies in the band, and its size is rough", "VASP supplied the band edges' small steps from the k-mesh to the true extrema, and the spin–orbit shift", "SiGe is an ordered crystal, which stands for the alloy with equal parts"], "caution": "Some of these results are doubtful; see the notes after them.", "electron_barrier_eV": 0.73, "hole_barrier_eV": 0.31, "hse06_band_gap_eV": 1.03, "interface_energy_J_per_m2": 1.05, "interface_energy_with_no_reservoir_J_per_m2": 1.29, "values_are": "means over the cells", "cells_without_a_result": 0, "barrier_standard_error_eV": 0.07, "barrier_standard_error_is": "from the 0.14 eV by which such a contact's cells usually scatter", "chemical_potentials_against_the_elements_eV": {"Si": 0.01, "Ge": 0.01, "Ti": -0.82, "Ga": -0.26}, "cells": [{"contact_face": "(001)", "contact_strains_percent": [4.2, -1.7], "area_angstrom2": 87.0, "formula": "Ga60Ge52Si52Ti24", "electron_barrier_eV": 0.68, "hole_barrier_eV": 0.35, "interface_energy_J_per_m2": 1.05, "k_mesh": [4, 2, 1], "largest_force_eV_per_angstrom": 0.073, "relaxation_settled": true, "thickest_mixed_layer_angstrom": 0.0, "contact_atoms": 84, "contact_atoms_over_3.6_angstrom_from_the_semiconductors": 60, "structure_from_the_learned_potential": {"lattice_angstrom": [[7.841, 0.0, 0.0], [0.0, 11.089, 0.0], [1.926, 0.007, 40.838]], "species": ["Ga", "Ga", "Ga", "Ga", "Ga", "Ga", "Ga", "Ga", "Ga", "Ga", "Ga", "Ga", "Ga", "Ga", "Ga", "Ga", "Ti", "Ti", "Ti", "Ti", "Ti", "Ti", "Ga", "Ga", "Si", "Si", "Ge", "Ge", "Si", "Si", "Ge", "Ge", "Ge", "Ge", "Si", "Si", "Ge", "Ge", "Si", "Si", "Si", "Si", "Si", "Si", "Ge", "Ge", "Ge", "Ge", "Si", "Si", "Si", "Si", "Ge", "Ge", "Ge", "Ge", "Si", "Si", "Si", "Si", "Ge", "Ge", "Ge", "Ge", "Si", "Si", "Si", "Si", "Ge", "Ge", "Ge", "Ge", "Si", "Si", "Si", "Si", "Ge", "Ge", "Ge", "Ge", "Si", "Si", "Si", "Si", "Ge", "Ge", "Ge", "Ge", "Si", "Si", "Si", "Si", "Ge", "Ge", "Ge", "Ge", "Si", "Si", "Si", "Si", "Ge", "Ge", "Ge", "Ge", "Ge", "Ge", "Ge", "Ge", "Si", "Si", "Si", "Si", "Si", "Si", "Ge", "Si", "Ge", "Si", "Ge", "Ge", "Ge", "Ge", "Si", "Si", "Ge", "Ge", "Si", "Si", "Ga", "Ga", "Ti", "Ti", "Ti", "Ti", "Ti", "Ti", "Ga", "Ga", "Ga", "Ga", "Ga", "Ga", "Ga", "Ga", "Ga", "Ga", "Ga", "Ga", "Ga", "Ga", "Ga", "Ga", "Ti", "Ti", "Ti", "Ti", "Ti", "Ti", "Ga", "Ga", "Ga", "Ga", "Ga", "Ga", "Ga", "Ga", "Ga", "Ga", "Ga", "Ga", "Ga", "Ga", "Ga", "Ga", "Ga", "Ga", "Ti", "Ti", "Ti", "Ti", "Ti", "Ti", "Ga", "Ga", "Ga", "Ga", "Ga", "Ga"], "cartesian_positions_angstrom": [[6.875, 0.705, -16.166], [2.955, 0.705, -16.166], [4.942, 2.549, -16.12], [1.021, 2.549, -16.12], [4.885, 9.943, -16.117], [0.964, 9.943, -16.117], [2.941, 8.025, -16.075], [6.861, 8.024, -16.075], [2.971, 4.453, -16.074], [6.891, 4.453, -16.074], [4.916, 6.238, -16.002], [0.995, 6.238, -16.002], [2.894, 9.986, -14.119], [6.815, 9.986, -14.119], [6.927, 2.488, -14.105], [3.007, 2.488, -14.105], [4.982, 4.36, -13.938], [1.062, 4.36, -13.938], [0.992, 0.702, -13.936], [4.913, 0.702, -13.936], [4.854, 8.122, -13.935], [0.933, 8.122, -13.935], [6.875, 6.248, -13.554], [2.954, 6.249, -13.554], [5.425, 2.519, -11.939], [1.505, 2.519, -11.939], [0.469, 9.928, -11.866], [4.39, 9.928, -11.867], [6.361, 8.308, -11.843], [2.441, 8.308, -11.843], [7.391, 4.129, -11.772], [3.471, 4.128, -11.772], [5.91, 6.95, -9.857], [1.989, 6.95, -9.857], [7.823, 5.542, -9.844], [3.903, 5.542, -9.844], [5.864, 1.404, -9.816], [1.943, 1.404, -9.817], [0.024, 11.088, -9.807], [3.944, 11.088, -9.807], [1.935, 8.302, -7.864], [5.856, 8.302, -7.864], [5.917, 2.792, -7.855], [1.996, 2.792, -7.855], [0.037, 4.178, -7.857], [3.958, 4.178, -7.857], [7.816, 9.686, -7.85], [3.895, 9.686, -7.85], [-0.0, -0.001, -5.89], [0.005, 5.547, -5.882], [3.92, -0.001, -5.89], [3.926, 5.546, -5.882], [5.884, 6.931, -5.886], [5.886, 1.39, -5.892], [1.964, 6.931, -5.886], [1.965, 1.39, -5.892], [1.96, 2.772, -3.921], [1.96, 8.317, -3.921], [5.881, 2.772, -3.921], [5.881, 8.317, -3.921], [0.0, 9.703, -3.921], [0.0, 4.158, -3.921], [3.921, 9.703, -3.921], [3.921, 4.158, -3.921], [3.921, 5.545, -1.96], [3.921, 0.0, -1.96], [0.0, 5.545, -1.96], [0.0, 0.0, -1.96], [1.96, 1.386, -1.96], [1.96, 6.931, -1.96], [5.881, 1.386, -1.96], [5.881, 6.931, -1.96], [5.881, 8.317, 0.0], [5.881, 2.772, 0.0], [1.96, 8.317, 0.0], [1.96, 2.772, 0.0], [3.921, 4.158, 0.0], [3.921, 9.703, 0.0], [0.0, 4.158, 0.0], [0.0, 9.703, 0.0], [0.0, 0.0, 1.96], [0.0, 5.545, 1.96], [3.921, 0.0, 1.96], [3.921, 5.545, 1.96], [5.881, 6.931, 1.96], [5.881, 1.386, 1.96], [1.96, 6.931, 1.96], [1.96, 1.386, 1.96], [1.96, 2.772, 3.921], [1.96, 8.317, 3.921], [5.881, 2.772, 3.921], [5.881, 8.317, 3.921], [0.0, 9.703, 3.921], [0.0, 4.158, 3.921], [3.921, 9.703, 3.921], [3.921, 4.158, 3.921], [3.915, 5.542, 5.89], [3.919, -0.001, 5.882], [-0.006, 5.542, 5.89], [-0.002, -0.001, 5.882], [1.956, 1.384, 5.883], [1.96, 6.931, 5.89], [5.877, 1.384, 5.883], [5.881, 6.931, 5.89], [7.803, 4.137, 7.848], [3.882, 4.137, 7.848], [3.95, 9.715, 7.854], [0.029, 9.715, 7.854], [5.908, 8.329, 7.853], [1.988, 8.329, 7.853], [1.923, 2.753, 7.86], [5.844, 2.753, 7.861], [3.924, 5.533, 9.808], [0.004, 5.533, 9.808], [1.921, 6.941, 9.816], [3.892, 11.078, 9.839], [5.842, 6.94, 9.816], [7.812, 11.078, 9.839], [1.98, 1.395, 9.847], [5.9, 1.395, 9.847], [7.349, 9.664, 11.76], [3.428, 9.664, 11.76], [2.438, 2.744, 11.834], [6.358, 2.744, 11.834], [0.472, 4.367, 11.857], [4.392, 4.367, 11.857], [1.454, 8.053, 11.928], [5.375, 8.052, 11.928], [6.847, 0.697, 13.538], [2.927, 0.697, 13.538], [4.819, 2.577, 13.913], [0.898, 2.577, 13.913], [4.883, 6.241, 13.924], [0.962, 6.241, 13.924], [1.038, 9.899, 13.919], [4.958, 9.899, 13.919], [2.979, 8.025, 14.097], [6.9, 8.025, 14.097], [6.784, 4.442, 14.116], [2.863, 4.442, 14.117], [4.884, 0.693, 15.985], [0.964, 0.693, 15.985], [2.936, 9.996, 16.056], [6.857, 9.996, 16.056], [6.828, 2.474, 16.057], [2.907, 2.474, 16.057], [0.935, 4.396, 16.103], [4.856, 4.396, 16.103], [4.911, 8.095, 16.105], [0.99, 8.095, 16.105], [6.842, 6.248, 16.153], [2.921, 6.248, 16.153], [6.844, 0.698, 18.236], [6.85, 8.105, 18.247], [6.836, 4.382, 18.241], [2.923, 0.698, 18.236], [2.929, 8.105, 18.247], [2.915, 4.382, 18.241], [0.969, 9.952, 18.23], [0.964, 6.245, 18.328], [0.959, 2.533, 18.227], [4.89, 9.952, 18.23], [4.884, 6.245, 18.328], [4.879, 2.533, 18.227], [6.843, 9.936, 20.393], [6.843, 6.248, 20.412], [6.842, 2.56, 20.388], [2.922, 9.936, 20.393], [2.922, 6.248, 20.412], [2.921, 2.56, 20.388], [0.96, 0.702, 20.41], [0.96, 8.105, 20.432], [0.96, 4.388, 20.429], [4.88, 0.702, 20.41], [4.88, 8.105, 20.432], [4.881, 4.388, 20.429], [4.888, 2.563, 22.571], [4.875, 9.932, 22.577], [4.882, 6.247, 22.581], [0.968, 2.563, 22.571], [0.954, 9.932, 22.577], [0.962, 6.246, 22.581], [6.844, 0.705, 22.511], [6.839, 8.082, 22.613], [6.849, 4.412, 22.612], [2.923, 0.705, 22.511], [2.918, 8.082, 22.613], [2.928, 4.412, 22.612]]}, "structure_relaxed_in_r2scan": {"lattice_angstrom": [[7.841, 0.0, 0.0], [0.0, 11.089, 0.0], [1.935, -0.001, 40.838]], "species": ["Ga", "Ga", "Ga", "Ga", "Ga", "Ga", "Ga", "Ga", "Ga", "Ga", "Ga", "Ga", "Ga", "Ga", "Ga", "Ga", "Ti", "Ti", "Ti", "Ti", "Ti", "Ti", "Ga", "Ga", "Si", "Si", "Ge", "Ge", "Si", "Si", "Ge", "Ge", "Ge", "Ge", "Si", "Si", "Ge", "Ge", "Si", "Si", "Si", "Si", "Si", "Si", "Ge", "Ge", "Ge", "Ge", "Si", "Si", "Si", "Si", "Ge", "Ge", "Ge", "Ge", "Si", "Si", "Si", "Si", "Ge", "Ge", "Ge", "Ge", "Si", "Si", "Si", "Si", "Ge", "Ge", "Ge", "Ge", "Si", "Si", "Si", "Si", "Ge", "Ge", "Ge", "Ge", "Si", "Si", "Si", "Si", "Ge", "Ge", "Ge", "Ge", "Si", "Si", "Si", "Si", "Ge", "Ge", "Ge", "Ge", "Si", "Si", "Si", "Si", "Ge", "Ge", "Ge", "Ge", "Ge", "Ge", "Ge", "Ge", "Si", "Si", "Si", "Si", "Si", "Si", "Ge", "Si", "Ge", "Si", "Ge", "Ge", "Ge", "Ge", "Si", "Si", "Ge", "Ge", "Si", "Si", "Ga", "Ga", "Ti", "Ti", "Ti", "Ti", "Ti", "Ti", "Ga", "Ga", "Ga", "Ga", "Ga", "Ga", "Ga", "Ga", "Ga", "Ga", "Ga", "Ga", "Ga", "Ga", "Ga", "Ga", "Ti", "Ti", "Ti", "Ti", "Ti", "Ti", "Ga", "Ga", "Ga", "Ga", "Ga", "Ga", "Ga", "Ga", "Ga", "Ga", "Ga", "Ga", "Ga", "Ga", "Ga", "Ga", "Ga", "Ga", "Ti", "Ti", "Ti", "Ti", "Ti", "Ti", "Ga", "Ga", "Ga", "Ga", "Ga", "Ga"], "cartesian_positions_angstrom": [[6.869, 0.71, -16.187], [2.948, 0.71, -16.187], [4.94, 2.546, -16.113], [1.02, 2.546, -16.113], [4.871, 9.948, -16.113], [0.95, 9.948, -16.113], [2.937, 8.008, -16.04], [6.857, 8.008, -16.04], [2.959, 4.466, -16.034], [6.879, 4.466, -16.034], [4.909, 6.242, -16.02], [0.989, 6.242, -16.02], [2.878, 9.995, -14.105], [6.799, 9.995, -14.105], [6.93, 2.476, -14.064], [3.009, 2.476, -14.064], [5.007, 4.382, -13.887], [1.086, 4.382, -13.887], [0.987, 0.701, -13.948], [4.908, 0.701, -13.948], [4.808, 8.106, -13.874], [0.887, 8.106, -13.874], [6.87, 6.241, -13.451], [2.949, 6.241, -13.451], [5.279, 2.449, -11.956], [1.358, 2.449, -11.956], [0.576, 9.968, -11.883], [4.497, 9.968, -11.883], [6.444, 8.283, -11.831], [2.523, 8.283, -11.831], [7.305, 4.138, -11.753], [3.384, 4.138, -11.753], [5.926, 6.95, -9.85], [2.005, 6.95, -9.85], [7.829, 5.538, -9.834], [3.908, 5.538, -9.834], [5.866, 1.408, -9.814], [1.946, 1.408, -9.814], [0.03, 11.079, -9.799], [3.95, 11.079, -9.799], [1.93, 8.306, -7.861], [5.851, 8.306, -7.861], [5.93, 2.791, -7.852], [2.01, 2.791, -7.852], [0.051, 4.177, -7.854], [3.972, 4.177, -7.854], [7.81, 9.69, -7.847], [3.889, 9.69, -7.847], [0.003, 0.0, -5.889], [0.008, 5.546, -5.883], [3.923, 0.0, -5.889], [3.929, 5.546, -5.883], [5.882, 6.933, -5.887], [5.889, 1.391, -5.893], [1.962, 6.933, -5.887], [1.969, 1.391, -5.893], [1.96, 2.772, -3.921], [1.96, 8.317, -3.921], [5.881, 2.772, -3.921], [5.881, 8.317, -3.921], [0.0, 9.703, -3.921], [0.0, 4.158, -3.921], [3.921, 9.703, -3.921], [3.921, 4.158, -3.921], [3.921, 5.545, -1.96], [3.921, 0.0, -1.96], [0.0, 5.545, -1.96], [0.0, 0.0, -1.96], [1.96, 1.386, -1.96], [1.96, 6.931, -1.96], [5.881, 1.386, -1.96], [5.881, 6.931, -1.96], [5.881, 8.317, 0.0], [5.881, 2.772, 0.0], [1.96, 8.317, 0.0], [1.96, 2.772, 0.0], [3.921, 4.158, 0.0], [3.921, 9.703, 0.0], [0.0, 4.158, 0.0], [0.0, 9.703, 0.0], [0.0, 0.0, 1.96], [0.0, 5.545, 1.96], [3.921, 0.0, 1.96], [3.921, 5.545, 1.96], [5.881, 6.931, 1.96], [5.881, 1.386, 1.96], [1.96, 6.931, 1.96], [1.96, 1.386, 1.96], [1.96, 2.772, 3.921], [1.96, 8.317, 3.921], [5.881, 2.772, 3.921], [5.881, 8.317, 3.921], [0.0, 9.703, 3.921], [0.0, 4.158, 3.921], [3.921, 9.703, 3.921], [3.921, 4.158, 3.921], [3.918, 5.544, 5.889], [3.923, -0.0, 5.882], [-0.003, 5.544, 5.889], [0.002, -0.0, 5.882], [1.956, 1.386, 5.885], [1.963, 6.933, 5.891], [5.876, 1.386, 5.885], [5.884, 6.933, 5.891], [7.799, 4.142, 7.844], [3.879, 4.142, 7.844], [3.963, 9.717, 7.852], [0.042, 9.717, 7.852], [5.922, 8.332, 7.851], [2.001, 8.332, 7.851], [1.92, 2.758, 7.858], [5.841, 2.758, 7.858], [3.935, 5.531, 9.795], [0.015, 5.531, 9.795], [1.931, 6.948, 9.812], [3.894, 11.08, 9.83], [5.851, 6.948, 9.812], [7.815, 11.08, 9.83], [1.992, 1.401, 9.846], [5.912, 1.401, 9.846], [7.28, 9.679, 11.745], [3.359, 9.679, 11.745], [2.508, 2.734, 11.827], [6.428, 2.734, 11.827], [0.557, 4.415, 11.874], [4.478, 4.415, 11.874], [1.333, 7.991, 11.95], [5.254, 7.991, 11.95], [6.847, 0.694, 13.444], [2.926, 0.694, 13.444], [4.784, 2.56, 13.865], [0.864, 2.56, 13.865], [4.883, 6.243, 13.938], [0.963, 6.243, 13.938], [1.063, 9.924, 13.878], [4.983, 9.924, 13.878], [2.985, 8.019, 14.055], [6.906, 8.019, 14.055], [6.774, 4.448, 14.091], [2.854, 4.448, 14.091], [4.883, 0.696, 16.008], [0.962, 0.696, 16.008], [2.932, 10.009, 16.024], [6.853, 10.009, 16.024], [6.831, 2.463, 16.029], [2.911, 2.463, 16.029], [0.924, 4.403, 16.102], [4.845, 4.403, 16.102], [4.914, 8.087, 16.104], [0.993, 8.087, 16.104], [6.842, 6.252, 16.177], [2.922, 6.252, 16.177], [6.842, 0.699, 18.222], [6.844, 8.112, 18.255], [6.841, 4.377, 18.248], [2.922, 0.699, 18.222], [2.923, 8.112, 18.255], [2.92, 4.377, 18.248], [0.963, 9.957, 18.218], [0.961, 6.245, 18.308], [0.96, 2.531, 18.217], [4.884, 9.957, 18.218], [4.882, 6.245, 18.308], [4.88, 2.531, 18.217], [6.847, 9.927, 20.393], [6.842, 6.244, 20.422], [6.838, 2.562, 20.391], [2.926, 9.927, 20.393], [2.921, 6.244, 20.422], [2.917, 2.562, 20.391], [0.962, 0.699, 20.406], [0.957, 8.107, 20.436], [0.966, 4.382, 20.435], [4.882, 0.699, 20.406], [4.878, 8.107, 20.436], [4.886, 4.382, 20.435], [4.883, 2.568, 22.572], [4.881, 9.924, 22.579], [4.881, 6.245, 22.606], [0.963, 2.568, 22.572], [0.96, 9.924, 22.579], [0.961, 6.245, 22.606], [6.842, 0.702, 22.518], [6.84, 8.077, 22.605], [6.844, 4.413, 22.607], [2.922, 0.702, 22.518], [2.92, 8.077, 22.605], [2.923, 4.413, 22.607]]}}, {"contact_face": "(112)", "contact_strains_percent": [4.2, 2.2], "area_angstrom2": 87.0, "formula": "Ga52Ge56Si56Ti13", "electron_barrier_eV": 0.71, "hole_barrier_eV": 0.32, "interface_energy_J_per_m2": 0.96, "rough_electron_barriers_at_the_semiconductors_upper_and_lower_faces_from_the_field_in_its_middle_eV": [0.77, 0.66], "k_mesh": [6, 2, 1], "largest_force_eV_per_angstrom": 0.088, "relaxation_settled": true, "thickest_mixed_layer_angstrom": 0.0, "contact_atoms": 65, "contact_atoms_over_3.6_angstrom_from_the_semiconductors": 48, "structure_from_the_learned_potential": {"lattice_angstrom": [[0.0, 5.545, 0.0], [-15.682, 0.0, 0.0], [4.012, 0.251, 40.752]], "species": ["Ga", "Ga", "Ga", "Ga", "Ga", "Ti", "Ti", "Ga", "Ga", "Ti", "Ga", "Ga", "Ga", "Ga", "Ga", "Ga", "Ga", "Ti", "Ga", "Ga", "Ga", "Ge", "Si", "Si", "Si", "Ge", "Si", "Ge", "Ge", "Ge", "Ge", "Si", "Ge", "Si", "Ge", "Si", "Si", "Si", "Si", "Si", "Si", "Ge", "Ge", "Ge", "Ge", "Si", "Si", "Si", "Si", "Ge", "Ge", "Ge", "Ge", "Si", "Si", "Si", "Si", "Ge", "Ge", "Ge", "Ge", "Si", "Si", "Si", "Si", "Ge", "Ge", "Ge", "Ge", "Si", "Si", "Si", "Si", "Ge", "Ge", "Ge", "Ge", "Si", "Si", "Si", "Si", "Ge", "Ge", "Ge", "Ge", "Si", "Si", "Si", "Si", "Ge", "Ge", "Ge", "Ge", "Si", "Si", "Si", "Si", "Ge", "Ge", "Ge", "Ge", "Ge", "Ge", "Ge", "Ge", "Si", "Si", "Si", "Si", "Si", "Si", "Ge", "Ge", "Si", "Si", "Ge", "Ge", "Ge", "Si", "Si", "Ge", "Ge", "Ge", "Si", "Si", "Si", "Ge", "Ge", "Si", "Ge", "Si", "Ge", "Si", "Ga", "Ga", "Ga", "Ga", "Ga", "Ga", "Ga", "Ga", "Ga", "Ga", "Ga", "Ti", "Ti", "Ti", "Ga", "Ga", "Ga", "Ga", "Ga", "Ga", "Ga", "Ga", "Ga", "Ga", "Ga", "Ga", "Ga", "Ga", "Ga", "Ti", "Ti", "Ti", "Ga", "Ga", "Ga", "Ga", "Ga", "Ga", "Ga", "Ga", "Ga", "Ti", "Ti", "Ti"], "cartesian_positions_angstrom": [[-7.753, 4.484, -16.22], [-12.894, 1.878, -16.125], [-2.603, 1.894, -16.143], [-7.789, 1.771, -16.167], [-12.99, 4.656, -16.059], [-10.343, 0.446, -16.101], [-5.238, 0.392, -16.077], [-5.286, 3.18, -15.991], [-2.613, 4.596, -15.987], [-15.607, 0.664, -16.03], [-10.393, 3.263, -15.84], [-15.707, 3.415, -15.784], [-7.88, 5.495, -13.987], [-14.256, 1.728, -13.987], [-11.499, 5.175, -13.975], [-1.493, 1.649, -13.871], [-9.826, 1.631, -13.874], [-3.78, 2.93, -13.872], [-5.98, 1.536, -13.828], [-0.086, 5.072, -13.78], [-3.66, 0.166, -13.803], [-7.85, 4.198, -11.861], [-5.869, 2.819, -11.82], [-13.752, 2.722, -11.827], [-9.802, 2.792, -11.813], [-11.801, 4.134, -11.801], [-1.912, 2.763, -11.751], [-3.884, 4.235, -11.694], [-15.658, 4.138, -11.602], [-5.887, 1.407, -9.85], [-9.795, 1.38, -9.855], [-7.837, 5.547, -9.87], [-13.695, 1.381, -9.826], [-11.756, 5.531, -9.843], [-1.954, 1.382, -9.792], [-3.921, 5.58, -9.748], [-15.664, 5.58, -9.731], [-9.794, 2.765, -7.879], [-5.893, 2.774, -7.863], [-13.702, 2.78, -7.861], [-1.958, 2.784, -7.839], [-7.842, 4.172, -7.882], [-11.743, 4.164, -7.861], [-3.929, 4.15, -7.82], [-15.667, 4.158, -7.81], [-11.752, 0.001, -5.89], [-7.845, -0.005, -5.896], [-3.926, 0.01, -5.874], [0.008, 0.009, -5.868], [-13.709, 1.391, -5.893], [-9.794, 1.395, -5.896], [-5.889, 1.39, -5.891], [-1.958, 1.387, -5.883], [-9.802, 2.772, -3.921], [-5.881, 2.772, -3.921], [-1.96, 2.772, -3.921], [-13.722, 2.772, -3.921], [-11.762, 4.158, -3.921], [-7.841, 4.158, -3.921], [-3.921, 4.158, -3.921], [0.0, 4.158, -3.921], [-7.841, 0.0, -1.96], [-3.921, 0.0, -1.96], [0.0, 0.0, -1.96], [-11.762, 0.0, -1.96], [-9.802, 1.386, -1.96], [-5.881, 1.386, -1.96], [-1.96, 1.386, -1.96], [-13.722, 1.386, -1.96], [-5.881, 2.772, 0.0], [-1.96, 2.772, 0.0], [-13.722, 2.772, 0.0], [-9.802, 2.772, 0.0], [-7.841, 4.158, 0.0], [-3.921, 4.158, 0.0], [0.0, 4.158, 0.0], [-11.762, 4.158, 0.0], [-3.921, 0.0, 1.96], [0.0, 0.0, 1.96], [-11.762, 0.0, 1.96], [-7.841, 0.0, 1.96], [-5.881, 1.386, 1.96], [-1.96, 1.386, 1.96], [-13.722, 1.386, 1.96], [-9.802, 1.386, 1.96], [-1.96, 2.772, 3.921], [-13.722, 2.772, 3.921], [-9.802, 2.772, 3.921], [-5.881, 2.772, 3.921], [-3.921, 4.158, 3.921], [0.0, 4.158, 3.921], [-11.762, 4.158, 3.921], [-7.841, 4.158, 3.921], [-0.004, -0.002, 5.884], [-11.765, -0.003, 5.886], [-7.842, -0.003, 5.887], [-3.921, -0.004, 5.889], [-1.962, 1.387, 5.889], [-13.724, 1.385, 5.886], [-9.802, 1.383, 5.88], [-5.88, 1.385, 5.883], [-15.686, 4.158, 7.849], [-11.765, 4.156, 7.852], [-7.842, 4.156, 7.854], [-3.92, 4.158, 7.859], [-9.805, 2.77, 7.841], [-13.726, 2.77, 7.852], [-5.883, 2.77, 7.846], [-1.964, 2.768, 7.861], [-15.687, 5.548, 9.808], [-11.767, 5.541, 9.817], [-9.808, 1.383, 9.801], [-5.883, 1.382, 9.807], [-7.846, 5.54, 9.823], [-3.924, 5.541, 9.828], [-13.723, 1.389, 9.823], [-1.962, 1.39, 9.838], [-15.675, 4.164, 11.767], [-9.812, 2.769, 11.758], [-13.722, 2.785, 11.785], [-7.852, 4.129, 11.778], [-11.772, 4.166, 11.792], [-3.928, 4.141, 11.791], [-5.894, 2.754, 11.774], [-1.963, 2.787, 11.808], [-15.666, 0.065, 13.69], [-9.792, 1.343, 13.675], [-5.916, 1.284, 13.675], [-11.78, 5.585, 13.742], [-1.975, 1.393, 13.766], [-3.916, 5.507, 13.768], [-13.71, 1.471, 13.785], [-7.873, 5.45, 13.777], [-0.019, 4.509, 15.754], [-9.865, 2.531, 15.767], [-5.955, 2.43, 15.778], [-11.661, 4.451, 15.823], [-4.304, 4.456, 15.872], [-7.834, 4.171, 15.864], [-13.753, 2.832, 15.907], [-1.472, 2.356, 15.973], [-10.64, 0.731, 17.662], [-5.407, 0.765, 17.716], [-0.139, 0.618, 17.759], [-0.137, 3.36, 18.009], [-10.614, 3.502, 18.036], [-5.456, 3.585, 18.002], [-8.074, 2.216, 17.961], [-13.259, 4.754, 18.023], [-2.794, 4.851, 17.965], [-2.916, 2.068, 18.022], [-13.277, 1.911, 18.139], [-8.094, 5.057, 18.122], [-11.806, 4.832, 20.249], [-1.346, 4.857, 20.179], [-6.612, 4.923, 20.209], [-11.796, 2.059, 20.238], [-1.404, 2.098, 20.181], [-6.598, 2.141, 20.18], [-14.391, 3.405, 20.263], [-3.964, 3.548, 20.2], [-9.171, 3.493, 20.256], [-9.276, 0.726, 20.178], [-14.486, 0.624, 20.19], [-4.051, 0.768, 20.138], [-10.396, 2.103, 22.482], [-15.7, 2.097, 22.426], [-5.231, 2.09, 22.411], [-10.437, 4.866, 22.515], [-15.655, 4.887, 22.486], [-5.206, 4.852, 22.424], [-13.028, 0.745, 22.468], [-2.592, 0.685, 22.383], [-7.823, 0.675, 22.43], [-7.764, 3.455, 22.509], [-13.006, 3.531, 22.555], [-2.582, 3.464, 22.451]]}, "structure_relaxed_in_r2scan": {"lattice_angstrom": [[0.0, 5.545, 0.0], [-15.682, 0.0, 0.0], [4.039, 0.292, 40.671]], "species": ["Ga", "Ga", "Ga", "Ga", "Ga", "Ti", "Ti", "Ga", "Ga", "Ti", "Ga", "Ga", "Ga", "Ga", "Ga", "Ga", "Ga", "Ti", "Ga", "Ga", "Ga", "Ge", "Si", "Si", "Si", "Ge", "Si", "Ge", "Ge", "Ge", "Ge", "Si", "Ge", "Si", "Ge", "Si", "Si", "Si", "Si", "Si", "Si", "Ge", "Ge", "Ge", "Ge", "Si", "Si", "Si", "Si", "Ge", "Ge", "Ge", "Ge", "Si", "Si", "Si", "Si", "Ge", "Ge", "Ge", "Ge", "Si", "Si", "Si", "Si", "Ge", "Ge", "Ge", "Ge", "Si", "Si", "Si", "Si", "Ge", "Ge", "Ge", "Ge", "Si", "Si", "Si", "Si", "Ge", "Ge", "Ge", "Ge", "Si", "Si", "Si", "Si", "Ge", "Ge", "Ge", "Ge", "Si", "Si", "Si", "Si", "Ge", "Ge", "Ge", "Ge", "Ge", "Ge", "Ge", "Ge", "Si", "Si", "Si", "Si", "Si", "Si", "Ge", "Ge", "Si", "Si", "Ge", "Ge", "Ge", "Si", "Si", "Ge", "Ge", "Ge", "Si", "Si", "Si", "Ge", "Ge", "Si", "Ge", "Si", "Ge", "Si", "Ga", "Ga", "Ga", "Ga", "Ga", "Ga", "Ga", "Ga", "Ga", "Ga", "Ga", "Ti", "Ti", "Ti", "Ga", "Ga", "Ga", "Ga", "Ga", "Ga", "Ga", "Ga", "Ga", "Ga", "Ga", "Ga", "Ga", "Ga", "Ga", "Ti", "Ti", "Ti", "Ga", "Ga", "Ga", "Ga", "Ga", "Ga", "Ga", "Ga", "Ga", "Ti", "Ti", "Ti"], "cartesian_positions_angstrom": [[-7.761, 4.464, -16.185], [-12.86, 1.842, -16.108], [-2.66, 1.863, -16.111], [-7.779, 1.7, -16.189], [-12.936, 4.588, -16.061], [-10.311, 0.423, -16.078], [-5.259, 0.321, -16.066], [-5.369, 3.14, -15.936], [-2.67, 4.574, -15.956], [-15.582, 0.681, -16.011], [-10.364, 3.235, -15.832], [-15.793, 3.418, -15.72], [-7.838, 5.485, -13.964], [-14.262, 1.76, -13.985], [-11.516, 5.155, -13.975], [-1.51, 1.645, -13.857], [-9.818, 1.609, -13.85], [-3.772, 2.96, -13.863], [-5.971, 1.536, -13.819], [-0.03, 5.108, -13.76], [-3.673, 0.17, -13.798], [-7.845, 4.196, -11.843], [-5.862, 2.823, -11.803], [-13.74, 2.728, -11.802], [-9.798, 2.799, -11.79], [-11.801, 4.141, -11.78], [-1.868, 2.783, -11.735], [-3.858, 4.24, -11.684], [-15.631, 4.16, -11.589], [-5.885, 1.41, -9.844], [-9.799, 1.386, -9.843], [-7.836, 5.555, -9.861], [-13.697, 1.388, -9.81], [-11.758, 5.536, -9.829], [-1.948, 1.397, -9.79], [-3.913, 5.591, -9.739], [-15.66, 5.587, -9.719], [-9.796, 2.768, -7.872], [-5.888, 2.776, -7.861], [-13.701, 2.785, -7.854], [-1.954, 2.786, -7.834], [-7.841, 4.17, -7.882], [-11.744, 4.168, -7.854], [-3.925, 4.152, -7.821], [-15.668, 4.161, -7.808], [-11.751, 0.002, -5.886], [-7.842, -0.005, -5.896], [-3.925, 0.009, -5.875], [0.008, 0.008, -5.866], [-13.71, 1.393, -5.89], [-9.795, 1.395, -5.893], [-5.888, 1.391, -5.891], [-1.958, 1.387, -5.88], [-9.802, 2.772, -3.921], [-5.881, 2.772, -3.921], [-1.96, 2.772, -3.921], [-13.722, 2.772, -3.921], [-11.762, 4.158, -3.921], [-7.841, 4.158, -3.921], [-3.921, 4.158, -3.921], [0.0, 4.158, -3.921], [-7.841, 0.0, -1.96], [-3.921, 0.0, -1.96], [0.0, 0.0, -1.96], [-11.762, 0.0, -1.96], [-9.802, 1.386, -1.96], [-5.881, 1.386, -1.96], [-1.96, 1.386, -1.96], [-13.722, 1.386, -1.96], [-5.881, 2.772, 0.0], [-1.96, 2.772, 0.0], [-13.722, 2.772, 0.0], [-9.802, 2.772, 0.0], [-7.841, 4.158, 0.0], [-3.921, 4.158, 0.0], [0.0, 4.158, 0.0], [-11.762, 4.158, 0.0], [-3.921, 0.0, 1.96], [0.0, 0.0, 1.96], [-11.762, 0.0, 1.96], [-7.841, 0.0, 1.96], [-5.881, 1.386, 1.96], [-1.96, 1.386, 1.96], [-13.722, 1.386, 1.96], [-9.802, 1.386, 1.96], [-1.96, 2.772, 3.921], [-13.722, 2.772, 3.921], [-9.802, 2.772, 3.921], [-5.881, 2.772, 3.921], [-3.921, 4.158, 3.921], [0.0, 4.158, 3.921], [-11.762, 4.158, 3.921], [-7.841, 4.158, 3.921], [-0.0, -0.004, 5.885], [-11.762, -0.004, 5.888], [-7.839, -0.003, 5.888], [-3.919, -0.003, 5.888], [-1.96, 1.386, 5.889], [-13.722, 1.385, 5.887], [-9.8, 1.384, 5.881], [-5.879, 1.386, 5.884], [-15.682, 4.153, 7.846], [-11.762, 4.153, 7.852], [-7.839, 4.152, 7.852], [-3.917, 4.156, 7.854], [-9.8, 2.767, 7.842], [-13.721, 2.766, 7.857], [-5.878, 2.767, 7.85], [-1.961, 2.765, 7.862], [-15.681, 5.546, 9.801], [-11.759, 5.538, 9.816], [-9.804, 1.375, 9.797], [-5.877, 1.372, 9.807], [-7.839, 5.536, 9.819], [-3.92, 5.531, 9.826], [-13.718, 1.383, 9.827], [-1.958, 1.382, 9.836], [-15.669, 4.172, 11.758], [-9.801, 2.76, 11.75], [-13.715, 2.796, 11.783], [-7.844, 4.117, 11.768], [-11.76, 4.164, 11.788], [-3.924, 4.127, 11.783], [-5.889, 2.736, 11.775], [-1.952, 2.784, 11.799], [-15.669, 0.079, 13.671], [-9.776, 1.348, 13.68], [-5.905, 1.268, 13.685], [-11.78, 5.589, 13.736], [-1.983, 1.404, 13.763], [-3.901, 5.492, 13.749], [-13.7, 1.48, 13.78], [-7.871, 5.437, 13.76], [-0.049, 4.506, 15.735], [-9.891, 2.515, 15.784], [-5.932, 2.415, 15.785], [-11.62, 4.498, 15.839], [-4.284, 4.465, 15.884], [-7.775, 4.186, 15.877], [-13.8, 2.794, 15.937], [-1.48, 2.336, 15.975], [-10.636, 0.743, 17.67], [-5.4, 0.778, 17.724], [-0.092, 0.609, 17.725], [-0.15, 3.344, 17.99], [-10.674, 3.512, 18.013], [-5.484, 3.599, 18.013], [-8.088, 2.268, 17.963], [-13.264, 4.716, 18.029], [-2.859, 4.893, 18.005], [-2.927, 2.097, 18.027], [-13.268, 1.886, 18.146], [-8.119, 5.096, 18.088], [-11.809, 4.865, 20.232], [-1.346, 4.812, 20.148], [-6.629, 4.966, 20.177], [-11.787, 2.073, 20.239], [-1.403, 2.033, 20.144], [-6.617, 2.164, 20.169], [-14.381, 3.372, 20.254], [-3.971, 3.557, 20.188], [-9.195, 3.529, 20.235], [-9.298, 0.759, 20.143], [-14.501, 0.582, 20.154], [-4.083, 0.788, 20.111], [-10.367, 2.184, 22.47], [-15.719, 2.095, 22.387], [-5.228, 2.12, 22.372], [-10.414, 4.905, 22.503], [-15.653, 4.858, 22.446], [-5.198, 4.847, 22.382], [-13.055, 0.76, 22.429], [-2.583, 0.654, 22.312], [-7.825, 0.69, 22.383], [-7.748, 3.474, 22.461], [-12.977, 3.548, 22.53], [-2.568, 3.426, 22.397]]}}, {"contact_face": "(001)", "contact_strains_percent": [4.2, -1.7], "area_angstrom2": 87.0, "formula": "Ga63Ge53Si52Ti18", "electron_barrier_eV": 0.88, "hole_barrier_eV": 0.15, "interface_energy_J_per_m2": 1.06, "k_mesh": [6, 2, 1], "largest_force_eV_per_angstrom": 0.076, "relaxation_settled": true, "thickest_mixed_layer_angstrom": 0.3, "contact_atoms": 81, "contact_atoms_over_3.6_angstrom_from_the_semiconductors": 56, "structure_from_the_learned_potential": {"lattice_angstrom": [[0.0, 5.545, 0.0], [-15.682, 0.0, 0.0], [-0.364, -2.736, 40.87]], "species": ["Ga", "Ti", "Ga", "Ga", "Ti", "Ti", "Ga", "Ga", "Ga", "Ti", "Ti", "Ti", "Ga", "Ga", "Ga", "Ga", "Ga", "Ga", "Ga", "Ga", "Ga", "Ga", "Si", "Si", "Ge", "Si", "Ge", "Ge", "Si", "Ge", "Ge", "Si", "Ge", "Ge", "Si", "Ge", "Si", "Si", "Si", "Si", "Si", "Si", "Ge", "Ge", "Ge", "Ge", "Si", "Si", "Si", "Si", "Ge", "Ge", "Ge", "Ge", "Si", "Si", "Si", "Si", "Ge", "Ge", "Ge", "Ge", "Si", "Si", "Si", "Si", "Ge", "Ge", "Ge", "Ge", "Si", "Si", "Si", "Si", "Ge", "Ge", "Ge", "Ge", "Si", "Si", "Si", "Si", "Ge", "Ge", "Ge", "Ge", "Si", "Si", "Si", "Si", "Ge", "Ge", "Ge", "Ge", "Si", "Si", "Si", "Si", "Ge", "Ge", "Ge", "Ge", "Ge", "Ge", "Ge", "Ge", "Si", "Si", "Si", "Si", "Si", "Si", "Si", "Si", "Ge", "Ge", "Ge", "Ge", "Ge", "Ge", "Ge", "Si", "Ge", "Si", "Si", "Si", "Ga", "Ga", "Ga", "Ga", "Ga", "Ga", "Ga", "Ga", "Ga", "Ga", "Ga", "Ge", "Ti", "Ti", "Ti", "Ti", "Ti", "Ti", "Ga", "Ga", "Ga", "Ga", "Ga", "Ga", "Ga", "Ga", "Ga", "Ga", "Ga", "Ga", "Ga", "Ga", "Ga", "Ga", "Ga", "Ga", "Ti", "Ti", "Ti", "Ti", "Ti", "Ti", "Ga", "Ga", "Ga", "Ga", "Ga", "Ga", "Ga", "Ga", "Ga", "Ga", "Ga", "Ga", "Ga", "Ga", "Ga", "Ga", "Ga", "Ga"], "cartesian_positions_angstrom": [[-6.866, 0.69, -16.195], [-14.707, 0.697, -16.188], [-1.577, 0.862, -16.066], [-12.158, 0.526, -16.05], [-12.099, 3.294, -16.137], [-1.63, 3.63, -16.139], [-4.233, 3.563, -15.987], [-9.496, 3.359, -15.98], [-14.706, 3.469, -15.879], [-9.51, 0.566, -16.054], [-4.22, 0.817, -16.041], [-6.864, 3.46, -16.038], [-11.085, 4.795, -14.06], [-0.021, 5.212, -14.016], [-13.734, 1.724, -14.004], [-2.638, 2.114, -14.04], [-5.521, 4.894, -14.035], [-10.955, 1.956, -13.99], [-2.777, 4.961, -14.01], [-8.225, 2.024, -14.014], [-8.187, 4.95, -13.975], [-5.55, 1.973, -13.955], [-13.68, 2.778, -11.837], [-9.782, 2.64, -11.818], [-0.014, 4.12, -11.811], [-2.018, 2.755, -11.79], [-11.689, 4.157, -11.745], [-3.909, 4.276, -11.749], [-5.842, 2.812, -11.731], [-7.866, 4.128, -11.68], [-13.715, 1.38, -9.864], [-15.678, 5.534, -9.86], [-1.947, 1.389, -9.819], [-9.794, 1.343, -9.801], [-11.755, 5.542, -9.806], [-5.877, 1.399, -9.789], [-3.914, 5.599, -9.775], [-7.832, 5.548, -9.768], [-13.725, 2.753, -7.877], [-9.801, 2.771, -7.862], [-1.941, 2.778, -7.858], [-5.878, 2.775, -7.827], [-15.666, 4.168, -7.869], [-11.768, 4.148, -7.849], [-3.91, 4.155, -7.85], [-7.836, 4.156, -7.818], [-11.766, -0.004, -5.888], [-7.844, 0.007, -5.872], [-3.91, -0.003, -5.886], [0.006, -0.004, -5.892], [-13.721, 1.389, -5.892], [-9.806, 1.389, -5.889], [-5.872, 1.381, -5.874], [-1.95, 1.39, -5.89], [-9.802, 2.772, -3.921], [-5.881, 2.772, -3.921], [-1.96, 2.772, -3.921], [-13.722, 2.772, -3.921], [-11.762, 4.158, -3.921], [-7.841, 4.158, -3.921], [-3.921, 4.158, -3.921], [0.0, 4.158, -3.921], [-7.841, 0.0, -1.96], [-3.921, 0.0, -1.96], [0.0, 0.0, -1.96], [-11.762, 0.0, -1.96], [-9.802, 1.386, -1.96], [-5.881, 1.386, -1.96], [-1.96, 1.386, -1.96], [-13.722, 1.386, -1.96], [-5.881, 2.772, 0.0], [-1.96, 2.772, 0.0], [-13.722, 2.772, 0.0], [-9.802, 2.772, 0.0], [-7.841, 4.158, 0.0], [-3.921, 4.158, 0.0], [0.0, 4.158, 0.0], [-11.762, 4.158, 0.0], [-3.921, 0.0, 1.96], [0.0, 0.0, 1.96], [-11.762, 0.0, 1.96], [-7.841, 0.0, 1.96], [-5.881, 1.386, 1.96], [-1.96, 1.386, 1.96], [-13.722, 1.386, 1.96], [-9.802, 1.386, 1.96], [-1.96, 2.772, 3.921], [-13.722, 2.772, 3.921], [-9.802, 2.772, 3.921], [-5.881, 2.772, 3.921], [-3.921, 4.158, 3.921], [0.0, 4.158, 3.921], [-11.762, 4.158, 3.921], [-7.841, 4.158, 3.921], [-0.0, -0.001, 5.88], [-11.763, -0.004, 5.887], [-7.847, -0.003, 5.886], [-3.922, 0.002, 5.876], [-1.959, 1.389, 5.892], [-13.72, 1.385, 5.886], [-9.803, 1.391, 5.897], [-5.885, 1.383, 5.881], [-3.931, 4.153, 7.829], [-15.675, 4.153, 7.837], [-11.771, 4.157, 7.856], [-7.837, 4.159, 7.854], [-5.887, 2.759, 7.848], [-1.963, 2.778, 7.862], [-9.805, 2.78, 7.868], [-13.723, 2.751, 7.864], [-3.926, 5.553, 9.774], [-0.019, 5.546, 9.789], [-7.845, 5.561, 9.806], [-11.753, 5.551, 9.814], [-9.798, 1.363, 9.815], [-1.973, 1.35, 9.799], [-5.883, 1.391, 9.831], [-13.728, 1.376, 9.852], [-0.108, 4.133, 11.701], [-3.863, 4.158, 11.696], [-11.699, 4.155, 11.765], [-13.737, 2.844, 11.769], [-7.881, 4.191, 11.774], [-5.885, 2.834, 11.768], [-9.783, 2.634, 11.841], [-1.992, 2.62, 11.836], [-0.619, 4.949, 13.991], [-13.783, 1.979, 14.004], [-5.883, 1.96, 13.998], [-3.366, 4.93, 14.016], [-11.156, 4.985, 14.058], [-8.549, 4.986, 14.078], [-3.297, 2.017, 14.058], [-8.577, 2.128, 14.091], [-0.676, 2.032, 14.083], [-11.134, 2.154, 14.134], [-5.916, 4.858, 14.201], [-13.769, 4.892, 14.349], [-7.236, 0.785, 16.113], [-1.999, 0.619, 16.09], [-12.45, 0.788, 16.155], [-4.608, 3.448, 16.116], [-15.06, 3.457, 16.138], [-9.838, 3.545, 16.141], [-1.994, 3.422, 16.047], [-7.228, 3.531, 16.163], [-12.437, 3.527, 16.266], [-9.842, 0.787, 16.274], [-4.612, 0.687, 16.325], [-15.074, 0.699, 16.367], [-0.714, 2.139, 18.318], [-3.294, 4.851, 18.303], [-5.922, 2.127, 18.319], [-8.522, 4.877, 18.315], [-11.137, 2.102, 18.354], [-13.749, 4.871, 18.366], [-13.757, 2.119, 18.351], [-0.708, 4.854, 18.318], [-3.3, 2.129, 18.31], [-5.924, 4.873, 18.335], [-8.521, 2.125, 18.328], [-11.132, 4.881, 18.339], [-15.071, 0.729, 20.447], [-2.007, 3.522, 20.448], [-4.621, 0.742, 20.471], [-7.224, 3.498, 20.469], [-9.829, 0.703, 20.476], [-12.45, 3.478, 20.464], [-15.072, 3.5, 20.562], [-2.005, 0.747, 20.498], [-4.612, 3.516, 20.527], [-7.225, 0.726, 20.496], [-9.838, 3.478, 20.536], [-12.45, 0.708, 20.541], [-0.684, 4.967, 22.64], [-3.297, 2.175, 22.638], [-5.902, 4.929, 22.649], [-8.542, 2.061, 22.649], [-11.149, 4.818, 22.646], [-13.768, 2.039, 22.648], [-13.759, 4.854, 22.624], [-0.692, 2.141, 22.62], [-3.302, 4.944, 22.647], [-5.902, 2.118, 22.647], [-8.543, 4.881, 22.647], [-11.145, 2.058, 22.656]]}, "structure_relaxed_in_r2scan": {"lattice_angstrom": [[0.0, 5.545, 0.0], [-15.682, 0.0, 0.0], [-0.358, -2.747, 40.849]], "species": ["Ga", "Ti", "Ga", "Ga", "Ti", "Ti", "Ga", "Ga", "Ga", "Ti", "Ti", "Ti", "Ga", "Ga", "Ga", "Ga", "Ga", "Ga", "Ga", "Ga", "Ga", "Ga", "Si", "Si", "Ge", "Si", "Ge", "Ge", "Si", "Ge", "Ge", "Si", "Ge", "Ge", "Si", "Ge", "Si", "Si", "Si", "Si", "Si", "Si", "Ge", "Ge", "Ge", "Ge", "Si", "Si", "Si", "Si", "Ge", "Ge", "Ge", "Ge", "Si", "Si", "Si", "Si", "Ge", "Ge", "Ge", "Ge", "Si", "Si", "Si", "Si", "Ge", "Ge", "Ge", "Ge", "Si", "Si", "Si", "Si", "Ge", "Ge", "Ge", "Ge", "Si", "Si", "Si", "Si", "Ge", "Ge", "Ge", "Ge", "Si", "Si", "Si", "Si", "Ge", "Ge", "Ge", "Ge", "Si", "Si", "Si", "Si", "Ge", "Ge", "Ge", "Ge", "Ge", "Ge", "Ge", "Ge", "Si", "Si", "Si", "Si", "Si", "Si", "Si", "Si", "Ge", "Ge", "Ge", "Ge", "Ge", "Ge", "Ge", "Si", "Ge", "Si", "Si", "Si", "Ga", "Ga", "Ga", "Ga", "Ga", "Ga", "Ga", "Ga", "Ga", "Ga", "Ga", "Ge", "Ti", "Ti", "Ti", "Ti", "Ti", "Ti", "Ga", "Ga", "Ga", "Ga", "Ga", "Ga", "Ga", "Ga", "Ga", "Ga", "Ga", "Ga", "Ga", "Ga", "Ga", "Ga", "Ga", "Ga", "Ti", "Ti", "Ti", "Ti", "Ti", "Ti", "Ga", "Ga", "Ga", "Ga", "Ga", "Ga", "Ga", "Ga", "Ga", "Ga", "Ga", "Ga", "Ga", "Ga", "Ga", "Ga", "Ga", "Ga"], "cartesian_positions_angstrom": [[-6.866, 0.694, -16.236], [-14.708, 0.708, -16.136], [-1.582, 0.834, -16.016], [-12.155, 0.559, -15.984], [-12.087, 3.334, -16.078], [-1.646, 3.6, -16.09], [-4.244, 3.523, -15.916], [-9.485, 3.406, -15.91], [-14.708, 3.476, -15.844], [-9.514, 0.583, -16.069], [-4.218, 0.805, -16.063], [-6.864, 3.464, -16.056], [-11.056, 4.814, -14.04], [-0.003, 5.24, -13.971], [-13.742, 1.696, -13.952], [-2.637, 2.108, -14.032], [-5.555, 4.926, -14.131], [-10.833, 1.976, -14.01], [-2.881, 4.953, -14.029], [-8.172, 1.996, -14.129], [-8.162, 4.959, -13.966], [-5.576, 1.97, -13.948], [-13.684, 2.785, -11.805], [-9.817, 2.642, -11.782], [-0.031, 4.125, -11.788], [-2.014, 2.737, -11.773], [-11.711, 4.184, -11.738], [-3.897, 4.28, -11.74], [-5.823, 2.827, -11.724], [-7.88, 4.096, -11.69], [-13.721, 1.386, -9.84], [-15.677, 5.534, -9.836], [-1.939, 1.395, -9.798], [-9.807, 1.329, -9.79], [-11.768, 5.537, -9.78], [-5.882, 1.401, -9.799], [-3.906, 5.609, -9.77], [-7.837, 5.531, -9.78], [-13.73, 2.756, -7.858], [-9.797, 2.771, -7.861], [-1.942, 2.791, -7.848], [-5.882, 2.772, -7.831], [-15.668, 4.172, -7.854], [-11.772, 4.137, -7.84], [-3.918, 4.157, -7.854], [-7.834, 4.157, -7.823], [-11.762, -0.006, -5.886], [-7.842, 0.004, -5.873], [-3.914, -0.003, -5.887], [0.003, 0.001, -5.883], [-13.722, 1.384, -5.885], [-9.803, 1.388, -5.89], [-5.876, 1.382, -5.877], [-1.955, 1.392, -5.889], [-9.802, 2.772, -3.921], [-5.881, 2.772, -3.921], [-1.96, 2.772, -3.921], [-13.722, 2.772, -3.921], [-11.762, 4.158, -3.921], [-7.841, 4.158, -3.921], [-3.921, 4.158, -3.921], [0.0, 4.158, -3.921], [-7.841, 0.0, -1.96], [-3.921, 0.0, -1.96], [0.0, 0.0, -1.96], [-11.762, 0.0, -1.96], [-9.802, 1.386, -1.96], [-5.881, 1.386, -1.96], [-1.96, 1.386, -1.96], [-13.722, 1.386, -1.96], [-5.881, 2.772, 0.0], [-1.96, 2.772, 0.0], [-13.722, 2.772, 0.0], [-9.802, 2.772, 0.0], [-7.841, 4.158, 0.0], [-3.921, 4.158, 0.0], [0.0, 4.158, 0.0], [-11.762, 4.158, 0.0], [-3.921, 0.0, 1.96], [0.0, 0.0, 1.96], [-11.762, 0.0, 1.96], [-7.841, 0.0, 1.96], [-5.881, 1.386, 1.96], [-1.96, 1.386, 1.96], [-13.722, 1.386, 1.96], [-9.802, 1.386, 1.96], [-1.96, 2.772, 3.921], [-13.722, 2.772, 3.921], [-9.802, 2.772, 3.921], [-5.881, 2.772, 3.921], [-3.921, 4.158, 3.921], [0.0, 4.158, 3.921], [-11.762, 4.158, 3.921], [-7.841, 4.158, 3.921], [0.003, -0.008, 5.882], [-11.764, -0.004, 5.884], [-7.841, -0.002, 5.882], [-3.919, -0.003, 5.875], [-1.958, 1.385, 5.891], [-13.72, 1.381, 5.884], [-9.802, 1.389, 5.893], [-5.882, 1.378, 5.876], [-3.933, 4.141, 7.822], [-15.668, 4.135, 7.833], [-11.775, 4.156, 7.85], [-7.827, 4.158, 7.844], [-5.88, 2.752, 7.841], [-1.961, 2.77, 7.86], [-9.801, 2.798, 7.847], [-13.718, 2.738, 7.868], [-3.923, 5.527, 9.766], [-0.012, 5.52, 9.778], [-7.847, 5.581, 9.776], [-11.734, 5.556, 9.8], [-9.795, 1.389, 9.785], [-1.968, 1.322, 9.784], [-5.873, 1.393, 9.828], [-13.727, 1.363, 9.862], [-0.104, 4.127, 11.705], [-3.85, 4.147, 11.703], [-11.693, 4.167, 11.752], [-13.718, 2.839, 11.767], [-7.867, 4.23, 11.743], [-5.893, 2.84, 11.753], [-9.746, 2.644, 11.816], [-1.98, 2.586, 11.804], [-0.622, 4.965, 13.981], [-13.797, 2.011, 14.026], [-5.879, 2.004, 14.002], [-3.375, 4.941, 14.01], [-11.132, 5.032, 14.029], [-8.538, 5.005, 14.05], [-3.297, 1.998, 14.089], [-8.601, 2.123, 14.084], [-0.684, 2.025, 14.111], [-11.135, 2.156, 14.183], [-5.905, 4.912, 14.27], [-13.759, 4.925, 14.315], [-7.253, 0.799, 16.119], [-1.997, 0.618, 16.119], [-12.465, 0.776, 16.173], [-4.598, 3.464, 16.107], [-15.059, 3.476, 16.127], [-9.836, 3.568, 16.133], [-1.988, 3.44, 15.981], [-7.228, 3.535, 16.119], [-12.446, 3.533, 16.232], [-9.852, 0.775, 16.262], [-4.612, 0.709, 16.352], [-15.071, 0.708, 16.374], [-0.705, 2.145, 18.332], [-3.286, 4.875, 18.3], [-5.934, 2.142, 18.296], [-8.528, 4.857, 18.305], [-11.156, 2.087, 18.351], [-13.754, 4.883, 18.382], [-13.759, 2.132, 18.348], [-0.705, 4.864, 18.311], [-3.279, 2.162, 18.303], [-5.933, 4.868, 18.348], [-8.533, 2.109, 18.326], [-11.144, 4.851, 18.322], [-15.075, 0.732, 20.471], [-2.008, 3.508, 20.46], [-4.614, 0.724, 20.459], [-7.227, 3.487, 20.456], [-9.836, 0.717, 20.473], [-12.446, 3.497, 20.479], [-15.07, 3.501, 20.566], [-2.007, 0.742, 20.492], [-4.614, 3.499, 20.514], [-7.227, 0.719, 20.502], [-9.837, 3.486, 20.523], [-12.449, 0.714, 20.538], [-0.691, 4.962, 22.634], [-3.302, 2.166, 22.646], [-5.894, 4.918, 22.647], [-8.559, 2.075, 22.651], [-11.152, 4.819, 22.657], [-13.765, 2.039, 22.647], [-13.758, 4.847, 22.641], [-0.696, 2.14, 22.635], [-3.303, 4.929, 22.648], [-5.892, 2.085, 22.613], [-8.558, 4.906, 22.621], [-11.151, 2.067, 22.664]]}}, {"contact_face": "(112)", "contact_strains_percent": [7.0, -0.4], "area_angstrom2": 87.0, "formula": "Ga53Ge56Si56Ti19", "electron_barrier_eV": 0.63, "hole_barrier_eV": 0.41, "interface_energy_J_per_m2": 1.13, "k_mesh": [4, 2, 1], "largest_force_eV_per_angstrom": 0.076, "relaxation_settled": true, "thickest_mixed_layer_angstrom": 2.4, "contact_atoms": 72, "contact_atoms_over_3.6_angstrom_from_the_semiconductors": 41, "structure_from_the_learned_potential": {"lattice_angstrom": [[-7.841, 0.0, 0.0], [-3.921, -11.089, 0.0], [1.88, -1.299, 41.223]], "species": ["Ga", "Ga", "Ga", "Ti", "Ga", "Ga", "Ga", "Ga", "Ti", "Ga", "Ti", "Ga", "Ga", "Si", "Ga", "Ti", "Ti", "Ti", "Ga", "Ga", "Ga", "Ga", "Ga", "Ti", "Si", "Ga", "Ge", "Si", "Ge", "Si", "Ge", "Ge", "Si", "Ge", "Ge", "Ge", "Si", "Ge", "Si", "Si", "Si", "Si", "Si", "Si", "Ge", "Ge", "Ge", "Ge", "Si", "Si", "Si", "Si", "Ge", "Ge", "Ge", "Ge", "Si", "Si", "Si", "Si", "Ge", "Ge", "Ge", "Ge", "Si", "Si", "Si", "Si", "Ge", "Ge", "Ge", "Ge", "Si", "Si", "Si", "Si", "Ge", "Ge", "Ge", "Ge", "Si", "Si", "Si", "Si", "Ge", "Ge", "Ge", "Ge", "Si", "Si", "Si", "Si", "Ge", "Ge", "Ge", "Ge", "Si", "Si", "Si", "Si", "Ge", "Ge", "Ge", "Ge", "Ge", "Ge", "Ge", "Ge", "Si", "Si", "Si", "Si", "Si", "Si", "Ge", "Ge", "Si", "Si", "Ge", "Ge", "Ge", "Ge", "Si", "Si", "Si", "Ge", "Si", "Ge", "Si", "Si", "Ge", "Ge", "Ge", "Ge", "Ga", "Si", "Ga", "Ga", "Ga", "Ti", "Ga", "Ti", "Ga", "Ga", "Ga", "Ti", "Ga", "Si", "Ti", "Ga", "Ti", "Ti", "Ga", "Ga", "Ga", "Ga", "Ga", "Ga", "Ga", "Ga", "Ga", "Ga", "Ga", "Ti", "Ti", "Ti", "Ga", "Ga", "Ga", "Ga", "Ga", "Ga", "Ga", "Ga", "Ga", "Ti", "Ti", "Ti", "Ga", "Ga", "Ga", "Ga", "Ga", "Ga"], "cartesian_positions_angstrom": [[-7.062, -4.644, -16.393], [-10.71, -8.528, -16.44], [-5.028, -2.858, -16.421], [-2.093, -3.681, -16.453], [-8.109, -1.714, -16.501], [-7.9, -9.213, -16.327], [-5.022, -10.16, -16.253], [-3.046, -0.986, -16.226], [-5.973, -7.33, -16.173], [-9.161, -6.386, -16.039], [-5.95, -0.071, -16.17], [-4.008, -5.379, -15.901], [-3.863, -7.493, -14.361], [-8.704, -3.56, -14.235], [-6.463, -2.086, -14.26], [-8.965, -8.348, -14.131], [-3.586, -2.774, -14.08], [-1.205, -0.95, -14.123], [-7.311, -5.939, -14.0], [-5.957, -9.239, -13.981], [-7.962, -10.95, -13.994], [-11.005, -10.188, -13.768], [-4.993, -5.031, -13.422], [-2.234, -5.549, -13.421], [-1.822, -2.94, -12.044], [-5.675, -2.835, -11.891], [-3.69, -1.299, -11.877], [-10.029, -8.402, -11.827], [-7.727, -1.339, -11.862], [-5.983, -8.244, -11.77], [-8.027, -6.942, -11.737], [-4.027, -6.823, -11.628], [-3.867, 0.009, -9.872], [-5.852, -9.677, -9.831], [-9.8, -9.733, -9.826], [-1.961, -4.114, -9.862], [-7.838, -0.02, -9.848], [-5.88, -4.165, -9.834], [-7.873, -5.524, -9.809], [-3.924, -5.494, -9.684], [-9.779, -8.344, -7.85], [-5.9, -2.767, -7.877], [-5.871, -8.313, -7.85], [-1.954, -2.751, -7.879], [-3.925, -1.388, -7.89], [-7.844, -1.365, -7.855], [-7.837, -6.929, -7.847], [-3.892, -6.949, -7.792], [-7.838, -5.538, -5.885], [-3.914, -5.535, -5.864], [-3.918, -0.012, -5.902], [-0.002, 0.005, -5.883], [-9.793, -9.712, -5.878], [-5.884, -9.702, -5.887], [-5.876, -4.148, -5.896], [-1.955, -4.145, -5.902], [-5.881, -2.772, -3.921], [-1.96, -2.772, -3.921], [-5.881, -8.317, -3.921], [-9.802, -8.317, -3.921], [-7.841, -6.931, -3.921], [-3.921, -6.931, -3.921], [-3.921, -1.386, -3.921], [-7.841, -1.386, -3.921], [-3.921, 0.0, -1.96], [0.0, 0.0, -1.96], [-3.921, -5.545, -1.96], [-7.841, -5.545, -1.96], [-5.881, -4.158, -1.96], [-1.96, -4.158, -1.96], [-5.881, -9.703, -1.96], [-9.802, -9.703, -1.96], [-5.881, -8.317, 0.0], [-9.802, -8.317, 0.0], [-1.96, -2.772, 0.0], [-5.881, -2.772, 0.0], [-3.921, -1.386, 0.0], [-7.841, -1.386, 0.0], [-3.921, -6.931, 0.0], [-7.841, -6.931, 0.0], [-3.921, -5.545, 1.96], [-7.841, -5.545, 1.96], [0.0, 0.0, 1.96], [-3.921, 0.0, 1.96], [-5.881, -9.703, 1.96], [-9.802, -9.703, 1.96], [-1.96, -4.158, 1.96], [-5.881, -4.158, 1.96], [-1.96, -2.772, 3.921], [-5.881, -2.772, 3.921], [-9.802, -8.317, 3.921], [-5.881, -8.317, 3.921], [-3.921, -6.931, 3.921], [-7.841, -6.931, 3.921], [-7.841, -1.386, 3.921], [-3.921, -1.386, 3.921], [-0.004, -0.002, 5.892], [-3.924, 0.0, 5.893], [-7.847, -5.546, 5.876], [-3.924, -5.55, 5.881], [-1.965, -4.161, 5.889], [-5.883, -4.165, 5.883], [-9.804, -9.701, 5.887], [-5.883, -9.7, 5.884], [-7.847, -1.401, 7.851], [-7.849, -6.919, 7.843], [-3.924, -6.924, 7.85], [-3.926, -1.393, 7.859], [-5.882, -2.774, 7.843], [-5.89, -8.319, 7.852], [-1.97, -2.776, 7.859], [-9.807, -8.324, 7.859], [-7.844, -5.481, 9.775], [-3.92, -5.511, 9.8], [-5.901, -9.763, 9.783], [-9.813, -9.763, 9.798], [-7.861, -0.041, 9.83], [-3.94, -0.058, 9.859], [-5.875, -4.108, 9.839], [-1.97, -4.102, 9.87], [-7.832, -7.009, 11.598], [-3.924, -6.992, 11.673], [-9.792, -8.335, 11.709], [-5.863, -8.351, 11.698], [-5.933, -2.741, 11.844], [-7.865, -1.341, 11.868], [-1.988, -2.725, 11.884], [-3.955, -1.338, 11.932], [-4.04, -5.668, 13.633], [-7.989, -5.85, 13.64], [-6.031, -4.344, 13.642], [-2.039, -4.34, 13.677], [-5.885, -9.453, 13.806], [-9.635, -9.425, 13.843], [-11.633, -10.968, 13.846], [-3.791, 0.01, 13.986], [-9.44, -7.259, 15.629], [-5.649, -3.332, 15.852], [-4.337, -6.482, 15.884], [-3.614, -9.177, 15.951], [-6.442, -8.048, 15.873], [-7.812, -5.096, 15.984], [-1.519, -0.098, 16.013], [-6.524, -0.747, 16.079], [-2.71, -4.146, 16.101], [-3.715, -1.534, 16.165], [-8.51, -9.99, 16.242], [-8.492, -2.555, 16.248], [-2.725, -6.197, 18.078], [-5.704, -5.28, 18.017], [-6.622, -9.906, 18.189], [-6.693, -2.495, 18.225], [-7.687, -7.088, 18.076], [-4.681, -8.076, 18.168], [-11.547, -10.796, 18.268], [-9.706, -8.898, 18.266], [-3.809, -3.392, 18.303], [-8.64, -4.354, 18.351], [-1.82, -1.596, 18.332], [-4.68, -0.67, 18.43], [-2.896, -7.923, 20.468], [-6.734, -4.305, 20.397], [-2.817, -0.538, 20.491], [-1.963, -3.309, 20.497], [-9.786, -10.679, 20.528], [-5.834, -7.045, 20.369], [-8.782, -6.141, 20.422], [-4.892, -2.421, 20.526], [-4.871, -9.765, 20.493], [-7.807, -8.857, 20.429], [-3.849, -5.233, 20.419], [-7.788, -1.486, 20.479], [-1.986, -5.144, 22.607], [-5.896, -1.345, 22.675], [-5.922, -8.745, 22.752], [-1.025, -0.475, 22.718], [-8.914, -7.856, 22.739], [-4.949, -4.193, 22.675], [-7.992, -3.238, 22.62], [-7.843, -10.672, 22.636], [-3.958, -6.956, 22.74], [-6.899, -6.083, 22.649], [-2.989, -2.33, 22.758], [-10.874, -9.662, 22.776]]}, "structure_relaxed_in_r2scan": {"lattice_angstrom": [[-7.841, 0.0, 0.0], [-3.921, -11.089, 0.0], [1.914, -1.318, 41.224]], "species": ["Ga", "Ga", "Ga", "Ti", "Ga", "Ga", "Ga", "Ga", "Ti", "Ga", "Ti", "Ga", "Ga", "Si", "Ga", "Ti", "Ti", "Ti", "Ga", "Ga", "Ga", "Ga", "Ga", "Ti", "Si", "Ga", "Ge", "Si", "Ge", "Si", "Ge", "Ge", "Si", "Ge", "Ge", "Ge", "Si", "Ge", "Si", "Si", "Si", "Si", "Si", "Si", "Ge", "Ge", "Ge", "Ge", "Si", "Si", "Si", "Si", "Ge", "Ge", "Ge", "Ge", "Si", "Si", "Si", "Si", "Ge", "Ge", "Ge", "Ge", "Si", "Si", "Si", "Si", "Ge", "Ge", "Ge", "Ge", "Si", "Si", "Si", "Si", "Ge", "Ge", "Ge", "Ge", "Si", "Si", "Si", "Si", "Ge", "Ge", "Ge", "Ge", "Si", "Si", "Si", "Si", "Ge", "Ge", "Ge", "Ge", "Si", "Si", "Si", "Si", "Ge", "Ge", "Ge", "Ge", "Ge", "Ge", "Ge", "Ge", "Si", "Si", "Si", "Si", "Si", "Si", "Ge", "Ge", "Si", "Si", "Ge", "Ge", "Ge", "Ge", "Si", "Si", "Si", "Ge", "Si", "Ge", "Si", "Si", "Ge", "Ge", "Ge", "Ge", "Ga", "Si", "Ga", "Ga", "Ga", "Ti", "Ga", "Ti", "Ga", "Ga", "Ga", "Ti", "Ga", "Si", "Ti", "Ga", "Ti", "Ti", "Ga", "Ga", "Ga", "Ga", "Ga", "Ga", "Ga", "Ga", "Ga", "Ga", "Ga", "Ti", "Ti", "Ti", "Ga", "Ga", "Ga", "Ga", "Ga", "Ga", "Ga", "Ga", "Ga", "Ti", "Ti", "Ti", "Ga", "Ga", "Ga", "Ga", "Ga", "Ga"], "cartesian_positions_angstrom": [[-7.077, -4.64, -16.413], [-10.687, -8.549, -16.433], [-5.037, -2.869, -16.425], [-2.109, -3.705, -16.439], [-8.067, -1.8, -16.454], [-7.91, -9.245, -16.309], [-4.989, -10.177, -16.206], [-3.049, -0.992, -16.202], [-6.004, -7.343, -16.155], [-9.154, -6.408, -16.095], [-5.96, -0.098, -16.152], [-4.02, -5.408, -15.884], [-3.874, -7.542, -14.369], [-8.663, -3.608, -14.272], [-6.43, -2.137, -14.248], [-8.953, -8.317, -14.114], [-3.596, -2.815, -14.094], [-1.165, -0.999, -14.085], [-7.362, -5.913, -13.98], [-6.011, -9.196, -13.995], [-8.0, -10.97, -13.976], [-10.95, -10.24, -13.718], [-5.054, -5.027, -13.332], [-2.305, -5.533, -13.516], [-1.836, -2.955, -12.08], [-5.69, -2.752, -11.845], [-3.675, -1.277, -11.882], [-10.019, -8.444, -11.779], [-7.745, -1.287, -11.819], [-5.953, -8.271, -11.752], [-8.017, -6.984, -11.726], [-3.99, -6.854, -11.627], [-3.86, -0.011, -9.845], [-5.862, -9.676, -9.809], [-9.797, -9.765, -9.796], [-1.946, -4.092, -9.872], [-7.851, -0.02, -9.786], [-5.889, -4.167, -9.849], [-7.885, -5.533, -9.822], [-3.917, -5.485, -9.706], [-9.78, -8.341, -7.846], [-5.904, -2.781, -7.876], [-5.872, -8.292, -7.848], [-1.958, -2.757, -7.862], [-3.93, -1.4, -7.876], [-7.849, -1.381, -7.825], [-7.845, -6.92, -7.851], [-3.888, -6.933, -7.807], [-7.84, -5.54, -5.884], [-3.915, -5.541, -5.866], [-3.919, -0.009, -5.9], [-0.001, 0.009, -5.876], [-9.794, -9.707, -5.877], [-5.885, -9.694, -5.89], [-5.879, -4.152, -5.895], [-1.959, -4.154, -5.894], [-5.881, -2.772, -3.921], [-1.96, -2.772, -3.921], [-5.881, -8.317, -3.921], [-9.802, -8.317, -3.921], [-7.841, -6.931, -3.921], [-3.921, -6.931, -3.921], [-3.921, -1.386, -3.921], [-7.841, -1.386, -3.921], [-3.921, 0.0, -1.96], [0.0, 0.0, -1.96], [-3.921, -5.545, -1.96], [-7.841, -5.545, -1.96], [-5.881, -4.158, -1.96], [-1.96, -4.158, -1.96], [-5.881, -9.703, -1.96], [-9.802, -9.703, -1.96], [-5.881, -8.317, 0.0], [-9.802, -8.317, 0.0], [-1.96, -2.772, 0.0], [-5.881, -2.772, 0.0], [-3.921, -1.386, 0.0], [-7.841, -1.386, 0.0], [-3.921, -6.931, 0.0], [-7.841, -6.931, 0.0], [-3.921, -5.545, 1.96], [-7.841, -5.545, 1.96], [0.0, 0.0, 1.96], [-3.921, 0.0, 1.96], [-5.881, -9.703, 1.96], [-9.802, -9.703, 1.96], [-1.96, -4.158, 1.96], [-5.881, -4.158, 1.96], [-1.96, -2.772, 3.921], [-5.881, -2.772, 3.921], [-9.802, -8.317, 3.921], [-5.881, -8.317, 3.921], [-3.921, -6.931, 3.921], [-7.841, -6.931, 3.921], [-7.841, -1.386, 3.921], [-3.921, -1.386, 3.921], [-0.004, 0.005, 5.891], [-3.923, 0.008, 5.889], [-7.848, -5.541, 5.873], [-3.924, -5.545, 5.878], [-1.966, -4.154, 5.891], [-5.885, -4.158, 5.883], [-9.806, -9.693, 5.889], [-5.884, -9.691, 5.885], [-7.848, -1.391, 7.851], [-7.853, -6.907, 7.84], [-3.928, -6.91, 7.85], [-3.928, -1.384, 7.849], [-5.882, -2.763, 7.839], [-5.893, -8.305, 7.85], [-1.97, -2.765, 7.859], [-9.811, -8.309, 7.858], [-7.838, -5.461, 9.762], [-3.922, -5.497, 9.799], [-5.912, -9.751, 9.77], [-9.82, -9.744, 9.794], [-7.868, -0.022, 9.826], [-3.949, -0.042, 9.842], [-5.874, -4.09, 9.834], [-1.97, -4.09, 9.869], [-7.823, -6.976, 11.585], [-3.932, -6.977, 11.666], [-9.785, -8.299, 11.693], [-5.865, -8.346, 11.684], [-5.952, -2.718, 11.832], [-7.872, -1.303, 11.87], [-1.991, -2.701, 11.879], [-3.968, -1.331, 11.906], [-4.079, -5.65, 13.61], [-8.001, -5.78, 13.595], [-6.04, -4.31, 13.616], [-2.088, -4.305, 13.663], [-5.912, -9.455, 13.793], [-9.608, -9.391, 13.812], [-11.602, -10.897, 13.814], [-3.803, 0.003, 13.971], [-9.426, -7.306, 15.624], [-5.68, -3.34, 15.86], [-4.305, -6.516, 15.853], [-3.608, -9.205, 15.991], [-6.38, -8.165, 15.921], [-7.829, -5.107, 15.964], [-1.504, -0.136, 15.993], [-6.501, -0.78, 16.051], [-2.738, -4.202, 16.113], [-3.698, -1.562, 16.14], [-8.552, -10.032, 16.27], [-8.502, -2.595, 16.235], [-2.686, -6.237, 18.043], [-5.717, -5.26, 18.037], [-6.61, -9.947, 18.162], [-6.708, -2.492, 18.238], [-7.668, -7.098, 18.078], [-4.688, -8.077, 18.185], [-11.538, -10.825, 18.264], [-9.707, -8.894, 18.273], [-3.824, -3.384, 18.314], [-8.669, -4.342, 18.318], [-1.804, -1.615, 18.344], [-4.708, -0.685, 18.409], [-2.864, -7.953, 20.476], [-6.752, -4.299, 20.398], [-2.804, -0.56, 20.493], [-1.942, -3.324, 20.494], [-9.755, -10.699, 20.534], [-5.829, -7.053, 20.393], [-8.749, -6.147, 20.424], [-4.887, -2.416, 20.537], [-4.842, -9.784, 20.512], [-7.764, -8.895, 20.431], [-3.831, -5.257, 20.396], [-7.774, -1.49, 20.5], [-1.962, -5.16, 22.617], [-5.902, -1.391, 22.702], [-5.9, -8.762, 22.748], [-0.997, -0.496, 22.739], [-8.899, -7.872, 22.732], [-4.924, -4.222, 22.646], [-7.969, -3.255, 22.67], [-7.827, -10.704, 22.638], [-3.919, -6.975, 22.748], [-6.9, -6.08, 22.643], [-2.978, -2.339, 22.758], [-10.842, -9.696, 22.788]]}}], "notes_on_the_results": {"notes": ["in 1 of its 4 cells the two crystals have mixed, so the interface isn't abrupt: the barrier there is that of the mixed layer found, and not of the contact's own crystal and face, and the interface energy includes the heat of that reaction, as far as this thin cell and short search let it go", "the search could add or remove atoms at the chemical potentials given, as if from a reservoir, and the interface energy includes what that gained; had the two crystals been their only source, with pure elements left over, the same cells would give 1.29 J/m², or less if those elements reacted in turn"]}, "run_times": ["structure search with the learned potential PET-MAD, 4 runs (177 to 188 atoms): 631 to 970 s each on 16 vCPUs (AMD EPYC, Intel Xeon).", "r²SCAN relaxation in our DFT code, 4 runs (177 to 188 atoms): 164 to 322 s each on 16 vCPUs (AMD EPYC).", "r²SCAN single point in our DFT code (188 atoms): 187 s on 60 vCPUs (AMD EPYC).", "r²SCAN single point in our DFT code, 3 runs (177 to 186 atoms): 115 to 220 s each on 60 vCPUs (AMD EPYC)."]}